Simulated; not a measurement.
{"material": "amorphous Fe₆₄P₂₀Ta₁₆", "nominal_atomic_percent": {"Fe": 64.0, "P": 20.0, "Ta": 16.0}, "how_its_cells_were_made": "The learned potential PET-OMat-S 1.0 cooled 4 melts of about 100 atoms (starting temperature 2000 to 2100 K) at 22 to 23 K/ps, with its pressure corrected to DFT's, to 45% of their starting temperature, and then to 300 K in a few ps. VASP, in r²SCAN at one k-point, with collinear spin from a ferromagnetic start, then relaxed each glass's atoms and volume at 0 K. So fast a quench leaves more disorder than a real glass has, and the composition may really crystallise or unmix.", "cell": "Number 2 of 4. One cell's values scatter about the glass's.", "atoms_in_the_cell": {"Fe": 64, "P": 20, "Ta": 16}, "structure": {"method": "A learned potential's quench, relaxed in r²SCAN by VASP.", "cubic_cell_side_angstrom": 10.84, "positions_angstrom": {"Fe": [[4.16, 9.6, 7.21], [10.05, 8.06, 6.4], [10.14, 3.02, 7.34], [3.84, 3.66, 10.54], [4.48, 2.72, 6.54], [10.11, 5.7, 6.52], [10.34, 2.96, 0.62], [2.64, 2.92, 4.98], [2.92, 7.46, 7.73], [1.95, 2.74, 7.31], [8.26, 2.49, 9.67], [3.13, 4.92, 6.36], [9.81, 10.36, 4.99], [2.54, 7.68, 10.12], [0.51, 5.58, 3.89], [5.64, 1.6, 10.74], [4.04, 5.86, 9.27], [6.75, 4.68, 2.26], [6.02, 2.64, 8.54], [5.17, 2.95, 1.86], [8.81, 1.56, 5.72], [6.42, 8.02, 4.19], [2.46, 0.71, 4.02], [9.42, 0.63, 0.84], [9.75, 6.98, 1.77], [0.43, 9.76, 10.19], [10.79, 8.19, 3.99], [9.71, 6.31, 8.8], [7.74, 2.78, 1.14], [1.43, 6.62, 5.95], [9.13, 8.68, 8.68], [1.6, 2.83, 9.83], [1.68, 4.09, 1.72], [9.2, 0.2, 9.0], [0.09, 5.47, 0.13], [2.02, 9.5, 3.05], [4.22, 5.67, 1.22], [9.37, 1.46, 3.15], [7.4, 7.0, 9.62], [6.94, 0.83, 2.17], [4.19, 9.71, 4.64], [5.78, 0.56, 6.66], [1.01, 0.7, 8.05], [5.2, 7.52, 10.57], [0.53, 1.37, 5.67], [7.99, 4.6, 8.43], [4.76, 4.11, 4.57], [9.66, 3.62, 4.87], [3.11, 0.73, 6.23], [8.07, 10.05, 6.8], [7.37, 2.9, 3.69], [6.83, 2.82, 6.06], [0.65, 7.93, 8.32], [6.66, 5.46, 4.85], [3.01, 5.44, 3.48], [6.14, 9.6, 0.77], [8.54, 5.01, 0.05], [8.51, 9.09, 0.2], [10.68, 9.33, 1.69], [0.67, 2.76, 3.47], [8.4, 9.24, 2.63], [4.09, 9.65, 10.16], [7.36, 0.14, 4.51], [5.26, 7.56, 8.1]], "P": [[10.09, 4.07, 9.4], [6.06, 9.03, 6.33], [0.85, 4.15, 5.83], [3.07, 2.54, 2.8], [5.3, 6.11, 3.24], [3.29, 1.56, 0.03], [8.46, 8.7, 4.88], [0.4, 0.07, 3.56], [2.34, 7.64, 4.13], [10.33, 10.22, 7.14], [2.33, 5.43, 10.78], [8.14, 4.68, 6.2], [10.28, 7.7, 10.52], [0.07, 1.18, 10.03], [2.23, 9.38, 0.87], [5.94, 9.87, 3.05], [7.5, 0.41, 10.67], [3.68, 3.77, 8.37], [2.33, 9.7, 8.49], [7.71, 1.34, 7.71]], "Ta": [[9.48, 4.37, 2.41], [4.03, 0.16, 1.86], [1.35, 5.23, 8.34], [1.24, 1.0, 1.43], [1.66, 9.42, 5.92], [6.16, 4.56, 10.48], [1.54, 7.03, 1.81], [7.61, 7.13, 6.92], [5.65, 5.08, 7.33], [3.87, 1.1, 8.58], [4.39, 7.12, 5.52], [8.81, 6.42, 4.17], [4.26, 8.12, 2.28], [7.17, 6.97, 1.5], [6.5, 9.72, 8.93], [5.05, 1.47, 4.23]]}}, "density": {"method": "The volume that VASP's r²SCAN gave after the learned potential's quench.", "known_error": "Against 31 measured amorphous metals it was 3% high on average, and its root-mean-square error in a change was 9%.", "g_per_cm3": 9.24}}